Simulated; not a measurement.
{"formula": "Zn5Al3", "space_group": "Cmmm", "property": "Bader charges", "method": {"name": "r²SCAN, with Bader's analysis of the density", "program": "our DFT code", "known_error": "In our tests on over 100 crystals, our DFT code's and VASP's mean charges of an element differed by 0.01 e in the median, and by about 0.3 e at most, in perchlorates, where our DFT code's match a calculation with all the electrons."}, "notes": ["Sites are numbered by element in the order of the structure's list, and are given only where an element's atoms differ by 0.05 e or more.", "A Bader charge is not an oxidation state: in a salt it's usually smaller, and in an alloy it also counts how the atoms share the space.", "Our own script averages the atoms' charges, and gives any maximum of the density on a bond between two like atoms of a non-metal or metalloid to those atoms.", "Electrons between the atoms, as in an electride, count as an atom's unless the density has a maximum there."], "values": {"mean_charges_e": {"Zn": -0.33, "Al": 0.55}, "charges_of_unlike_sites_e": {"Zn1": -0.24, "Zn2": -0.35, "Zn3": -0.35, "Al1": 0.45, "Al2": 0.6}, "mean_basin_volumes_Å3": {"Zn": 16.1, "Al": 13.5}}, "structure": {"cell": {"a": 7.838, "b": 7.854, "c": 3.925}, "sites": [["Zn", "2a", 0, 0, 0], ["Zn", "4e", 0.25, 0.25, 0], ["Zn", "4h", 0.2516, 0, 0.5], ["Al", "2b", 0.5, 0, 0], ["Al", "4j", 0, 0.2453, 0.5]], "relaxed_in": "r²SCAN", "starting_structure": "a calculated one from the Alexandria database"}, "ground_state": {"method": "r²SCAN", "program": "our DFT code", "energy_above_hull_meV_per_atom": 42, "magnetic_order": "none"}, "run_times": {"this_property": ["Our DFT code, r²SCAN single point with Bader charges (8 atoms, 800 k-points): 22 s on 4 vCPUs (AMD EPYC)."]}}